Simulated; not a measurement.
{"formula": "Nb3MoSe8", "space_group": "Pm", "property": "relaxed structure and formation energy", "method": {"name": "r²SCAN+rVV10", "program": "dft", "known_error": "On layered crystals in our tests, it missed measured formation enthalpies by 0.08 eV per atom and volumes by 1.9% on average. Its competing phases and elements may have used any of our builds. Put on one zero, their energies agreed within 0.13 meV per atom in nine of ten, but about one magnetic run in fifty ended in another state."}, "notes": ["A learned potential took the relaxation's first steps, and DFT finished it. No distortion of lower symmetry was looked for, except any that an order of spins or orbitals brings, so the crystal may be unstable against one.", "The hull is built from a list of measured and predicted phases of these elements, in the same method. Most of those were relaxed by a learned potential and then loosely by DFT, which in a few left the potential's cell as it was.", "In our tests the cohesive energies of 22 transition metals missed by 0.4 eV per atom on average, and a compound carries its elements' errors in proportion.", "A label such as Nb1 counts that element's sites, in the structure's order.", "The formation energy is relative to bcc Nb, bcc Mo and trigonal Se.", "Our list of phases has no other structure of this formula, so none was compared.", "The relaxed crystal is itself among the listed phases, one from the Materials Project.", "r²SCAN+rVV10 can give a metal moments that are too large, or that the real one lacks, and can choose the wrong order."], "caution": "Some of these results are doubtful; see the notes after them.", "structure": {"cell": {"a": 5.939, "b": 3.428, "c": 13.037, "beta": 98.75}, "sites": [["Nb", "1a", 0, 0, 0], ["Nb", "1a", 0.4928, 0, 0.4997], ["Nb", "1b", 0.5029, 0.5, -0.0001], ["Mo", "1b", 0.0108, 0.5, 0.4995], ["Se", "1a", 0.2908, 0, 0.87], ["Se", "1a", 0.3776, 0, 0.1296], ["Se", "1a", 0.7967, 0, 0.3744], ["Se", "1a", 0.8803, 0, 0.6245], ["Se", "1b", 0.2878, 0.5, 0.3688], ["Se", "1b", 0.3746, 0.5, 0.63], ["Se", "1b", 0.7903, 0.5, 0.8685], ["Se", "1b", 0.8775, 0.5, 0.1309]], "relaxed_in": "r²SCAN+rVV10", "before_relaxation": {"source": "a calculated one from the Materials Project", "space_group": "Pm", "cell": {"a": 5.99, "b": 3.46, "c": 13.463, "beta": 98.71}, "sites": [["Nb", "1a", 0, 0, 0], ["Nb", "1a", 0.4934, 0, 0.499], ["Nb", "1b", 0.5, 0.5, 0], ["Mo", "1b", 0.0081, 0.5, 0.499], ["Se", "1a", 0.2905, 0, 0.8733], ["Se", "1a", 0.3762, 0, 0.1265], ["Se", "1a", 0.7985, 0, 0.3782], ["Se", "1a", 0.8812, 0, 0.6198], ["Se", "1b", 0.287, 0.5, 0.3734], ["Se", "1b", 0.373, 0.5, 0.6244], ["Se", "1b", 0.7904, 0.5, 0.8731], ["Se", "1b", 0.8762, 0.5, 0.1265]]}}, "values": {"formation_energy_eV_per_atom": -0.933, "energy_above_hull_meV_per_atom": 12, "cohesive_energy_eV_per_atom": 4.93, "band_gap_eV": 0.0, "states_at_fermi_level_per_eV_per_atom": 0.14, "unenhanced_sommerfeld_coefficient_mJ_per_K2_per_mol_of_atoms": 0.32, "density_g_per_cm3": 6.37, "volume_Å3_per_atom": 21.86, "magnetic_order": "antiferromagnetic", "kind_of_order_is_decided_in_this_method": true, "net_moment_μB_per_formula_unit": 0.0, "dimensions_of_bonding": 2, "is_polar": true, "nearest_neighbours_Å": {"Mo–Se": 2.54, "Nb–Se": 2.59}, "neighbours": {"Nb1 and Nb3": "6 Se at 2.59 to 2.60 Å and 6 Nb at 3.41 to 3.44 Å [NbSe₆ trigonal prism]", "Nb2": "6 Se (4 at 2.59 and 2 at 2.61 Å), 2 Mo at 3.34 Å and 2 Nb at 3.43 Å [NbSe₆ trigonal prism]", "Mo": "6 Se (2 at 2.54, 2 at 2.56 and 2 at 2.57 Å) and 2 Nb at 3.34 Å [MoSe₆ trigonal prism]", "Se1, Se2, Se7 and Se8": "3 Nb at 2.59 to 2.60 Å", "Se3 and Se4": "2 Mo at 2.56 to 2.57 Å and 1 Nb at 2.61 Å", "Se5 and Se6": "1 Mo at 2.54 Å and 2 Nb at 2.59 Å"}, "shortest_distances_of_other_pairs_Å": {"Mo–Mo": 3.43}, "lowest_mixture_of_other_formulas": [{"formula": "NbSe2", "space_group": "P6_3/mmc", "share_of_atoms": 0.75, "formation_energy_eV_per_atom": -1.009, "structure_is_from": "the Materials Project"}, {"formula": "MoSe2", "space_group": "R3m", "share_of_atoms": 0.25, "formation_energy_eV_per_atom": -0.754, "structure_is_from": "the Materials Project"}], "energy_above_that_mixture_meV_per_atom": 12}, "notes_on_the_results": {"notes": ["The states at the Fermi level are averaged over about 0.1 eV. Its bands overlap so little that this average may be what gives it most of them, so they and the Sommerfeld coefficient are only rough.", "Through their 6 Se, Nb1 and Nb3 each share edges with 6 Nb. Through its 6 Se, Nb2 shares edges with 2 Nb and 4 Mo. Through its 6 Se, Mo shares edges with 4 Nb and 2 Mo.", "The strongest bonds, judged by their lengths, form layers, and the shortest contact between those is Se–Se at 3.64 Å.", "It has no gap, as the valence and conduction bands overlap, by at least 0.08 eV.", "Its bands, in r²SCAN+rVV10, touch or overlap only slightly, and that functional can close a real gap."]}, "run_times": {"relaxation_and_ground_state": ["r²SCAN+rVV10 single point (12 atoms, 40 k-points, spin-polarised): 21 s on 4 vCPUs (AMD EPYC 9R45).", "r²SCAN+rVV10 relaxation (12 atoms, 140 k-points, spin-polarised, 7 steps): 2.4 min on 4 vCPUs (AMD EPYC 9R45).", "r²SCAN+rVV10 relaxation (12 atoms, 336 k-points, spin-polarised, 4 steps): 6 s on one H100 GPU.", "r²SCAN+rVV10 relaxation (12 atoms, 384 k-points, spin-polarised, 4 steps): 93 s on 16 vCPUs (AMD EPYC).", "r²SCAN+rVV10 single point (12 atoms, 120 k-points, light settings): 24 s on 4 vCPUs (AMD EPYC).", "r²SCAN+rVV10 single point, 15 runs (spin-polarised, light settings): from 15 s (12 atoms, 120 k-points) to 1.8 min (24 atoms, 72 k-points) on 16 vCPUs (AMD EPYC), summing to 12 min.", "r²SCAN+rVV10 single point (24 atoms, 72 k-points, spin-polarised, light settings): 8.5 min on 16 vCPUs (AMD EPYC).", "r²SCAN+rVV10 relaxation, 3 runs (24 atoms, spin-polarised): from 55 s (72 k-points, 7 steps) to 2.2 min (192 k-points, 4 steps) on 16 vCPUs (AMD EPYC), summing to 5.2 min.", "r²SCAN+rVV10 single point with band energies, 3 runs (24 atoms, 192 k-points, spin-polarised): from 99 s (bands at 10 k-points) to 2.8 min (bands at 156 k-points) on 16 vCPUs (AMD EPYC), summing to 6.4 min.", "Together these used 9.1 vCPU-hours and 6 s of an H100."]}}